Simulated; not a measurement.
{"formula": "AgBi4S7", "space_group": "Cm", "property": "lattice thermal conductivity", "of": {"temperature_K": 300}, "method": {"name": "harmonic phonons by finite displacements in r²SCAN+rVV10", "program": "Our DFT code for the forces and phonopy 4.13 for the interpolation, with our own scripts for the force constants and sums", "known_error": "In our tests of r²SCAN, 11 of 136 crystals with a measured structure had an imaginary mode, and in 7 crystals whose lowest mode was at 20i to 73i cm⁻¹, VASP's lay within 9 cm⁻¹ of it."}, "notes": ["The electrons are smeared by 0.15 eV, which weakens any anomaly that comes from the Fermi surface.", "In a metal an imaginary mode can depend on the functional: in our test on a compound without moments, one of about 70i cm⁻¹ in r²SCAN was a real 75 in PBEsol.", "The k-points can move a metal's low modes far: in our tests a denser mesh raised one by half in one metal, and made a large imaginary one real in another.", "Wavevectors q are in the reciprocal axes of the conventional cell.", "The vibrations are calculated without spin–orbit coupling, which can shift them with such heavy atoms."], "structure": {"cell": {"a": 13.027, "b": 3.975, "c": 11.762, "beta": 105.43}, "sites": [["Ag", "2a", 0, 0, 0], ["Bi", "2a", 0.0961, 0, 0.4267], ["Bi", "2a", 0.2437, 0, 0.8641], ["Bi", "2a", 0.4074, 0, 0.5913], ["Bi", "2a", 0.7652, 0, 0.1775], ["S", "2a", 0.06, 0, 0.6441], ["S", "2a", 0.1242, 0, 0.1955], ["S", "2a", 0.3762, 0, 0.075], ["S", "2a", 0.4396, 0, 0.3767], ["S", "2a", 0.6328, 0, 0.96], ["S", "2a", 0.7548, 0, 0.4769], ["S", "2a", 0.8687, 0, 0.8071]], "relaxed_in": "r²SCAN+rVV10", "starting_structure": "a calculated one from the Alexandria database"}, "values": {"conductivity_W_per_m_K": null}, "ground_state": {"method": "r²SCAN+rVV10", "program": "our DFT code", "energy_above_hull_meV_per_atom": 46, "magnetic_order": "none"}, "notes_on_the_results": {"notes": ["No conductivity was calculated, since the Boltzmann equation needs every phonon to be real.", "There are imaginary modes at 3 of the 6 wavevectors that were calculated. The lowest calculated mode is 14i cm⁻¹ at q = (0, 0, 1/2). It has 78% of its kinetic energy on Bi and 15% on S, and moves the atoms mostly along b. Bi moves furthest. So the crystal, as calculated, would probably distort at 0 K, unless zero-point motion prevents it. Heat can make such a structure stable, which harmonic phonons can't show.", "The remaining notes are on the crystal's structure and ground state.", "The ground state's Fermi level lies about 0.4 eV below a gap of about 0.9 eV, with 1 hole between them for every 12 atoms."]}, "run_times": {"this_property": ["Our DFT code, r²SCAN+rVV10 single point, 266 runs: from 12 s (12 atoms, 256 k-points) to 4.2 min (24 atoms, 264 k-points) on 16 vCPUs, summing to 6.7 h.", "phonopy, phonon spectrum and thermal properties from given force constants (12 atoms): 2 s on 4 vCPUs (AMD EPYC).", "phonopy, phonon density of states from given force constants (12 atoms): 1 s on 4 vCPUs (AMD EPYC).", "Together these used 107 vCPU-hours."]}}